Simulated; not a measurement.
{"formula": "ZnAs2", "space_group": "P4_32_12", "property": "point defect", "of": {"defect": "Si on As's site", "site": ["As", "8b", 0.1728, 0.6886, 0.4455]}, "method": {"name": "DD-RSH-CAM supercell at one k-point, with the atoms held where r²SCAN left them after a search in PBEsol, and corrected for its size", "program": "VASP 6.6.1, with our DFT code for the band gap and the permittivities, and pydefect 0.10.1 for the correction", "known_error": "Four deep acceptors' levels were 0.4 to 1.2 eV deeper than measured."}, "notes": ["Charges from +1 to −1 were calculated, in a supercell of 96 atoms whose images lie 10.8 Å apart. There, at one mean-value k-point, away from Γ, VASP relaxed nine defect structures with PBEsol, and then, with r²SCAN, the best at each charge that the defect held. A relaxation stops, often at its first step in the second functional, once it is predicted to gain under 4 meV more in the first or 8 meV in the second, and that gain is counted. One that runs out of steps may have up to 50 meV left. The size correction (after Kumagai and Oba) uses a static permittivity of 11.2 to 12.0 by axis. Of two sites it is on the one that is lowest at a charge of −1, by 0.06 eV in PBEsol. Its other charges were started only there, and on another site its levels may differ.", "Only the nearest neighbours are listed, so longer bonds may be left out.", "The remaining notes are on the crystal's structure and ground state.", "The gap in r²SCAN is typically 20 to 30% too narrow, by our tests."], "caution": "Some of these results are doubtful; see the notes after them.", "values": {"host_band_gap_eV": 1.73, "stable_charges": [0, -1], "further_charges_may_be_stable": true, "transition_levels": [{"charges": "0/-1", "above_valence_band_eV": 0.57, "below_conduction_band_eV": 1.16}]}, "structure": {"cell": {"a": 5.378, "c": 19.338}, "sites": [["Zn", "8b", 0.14, 0.3498, 0.1983], ["As", "8b", 0.004, 0.9796, 0.8736], ["As", "8b", 0.1728, 0.6886, 0.4455]], "relaxed_in": "r²SCAN", "starting_structure": "a guess, made by putting other elements into another crystal's structure, and relaxing or resizing it with learned potentials"}, "ground_state": {"method": "r²SCAN", "program": "our DFT code", "energy_above_hull_meV_per_atom": 0, "magnetic_order": "none"}, "notes_on_the_results": {"notes": ["VASP then ran DD-RSH-CAM on three of the defect's structures and on the perfect cell, with the atoms held. Those are the states that were stable in r²SCAN or might become so, and the hybrid hasn't tested any other charge. The valence-band top is the perfect cell's highest level, moved by r²SCAN's step from its k-point to the true top, and the gap of 1.7 eV is DD-RSH-CAM's by our DFT code. DD-RSH-CAM's share of exact exchange falls from 100% at short range to 9% at long range, which is the inverse of the crystal's electronic permittivity, and is half way between at 0.4 Å.", "A charge of +1 isn't counted, since its last carriers may belong to the host, and stay near the defect only in so small a cell. But it may be a real state of the defect.", "As the Fermi level rises through the gap, the defect's charge seems to go from +1 to 0, then −1. (+1/0) isn't settled, and came out 0.12 eV above the valence-band top and 1.61 eV below the conduction-band bottom. (0/−1) lies 0.57 eV above the valence-band top and 1.16 eV below the conduction-band bottom.", "Counting from the valence-band top, the study from r²SCAN's energies, in HSE06's gap of 1.7 eV, has (0/−1) at 0.43 eV. That puts (0/−1) 1.30 eV below HSE06's conduction-band bottom.", "At a charge of −1, it has 2 Zn at 2.35 to 2.38 Å and 2 As at 2.35 to 2.39 Å, where As had 2 As at 2.40 to 2.45 Å and 2 Zn at 2.45 to 2.48 Å. At a charge of 0, with one unpaired electron and 46% of the atoms' spin on one Si, one Zn and one As, it has 2 As at 2.36 Å and 2 Zn at 2.40 to 2.43 Å, where As had 2 As at 2.40 to 2.45 Å and 2 Zn at 2.45 to 2.48 Å. At a charge of +1, it has 2 As at 2.35 Å and 2 Zn at 2.40 to 2.50 Å, where As had 2 As at 2.40 to 2.45 Å and 2 Zn at 2.45 to 2.48 Å.", "At a charge of +1, DD-RSH-CAM leaves a force of 0.9 eV/Å, net of any in the perfect cell, on an atom, so that state might gain up to some tenths of an eV by relaxing.", "Another form of this crystal is 4 meV per atom lower, so this one may be unstable to a distortion that this supercell can't hold."]}, "run_times": {"this_property": ["Our DFT code, r²SCAN DFPT permittivity and Born charges with their ground state (24 atoms, 50 k-points, 144-point k-mesh for the density and further k-points of its own for the field's response): 2.8 min on 16 vCPUs (AMD EPYC).", "Our DFT code, RPA@r²SCAN dielectric matrix at one q-point with its ground state (24 atoms, 2 k-points, 2,333 empty bands, 100 eV screening cutoff): 1.9 min on 16 vCPUs (AMD EPYC).", "Our DFT code, DD-RSH-CAM single point (24 atoms, 36 k-points): 3.9 min on 32 vCPUs (AMD EPYC).", "Our DFT code, DD-RSH-CAM's screened stand-in single point with band energies (24 atoms, 36 k-points, bands at 2 k-points): 5.2 min on 32 vCPUs (AMD EPYC).", "Our DFT code, r²SCAN single point (24 atoms, 18 k-points): 18 s on 4 vCPUs (AMD EPYC).", "Our DFT code, HSE06 single point with band energies (24 atoms, 36 k-points, bands at 2 k-points): 3.9 min on 32 vCPUs (AMD EPYC).", "Our DFT code, r²SCAN single point with band energies (24 atoms, 36 k-points, bands at 4 k-points): 36 s on 4 vCPUs (AMD EPYC).", "Our DFT code, r²SCAN DFPT Γ-point phonons, permittivity and Born charges with their ground state (24 atoms, 50 k-points, 144-point k-mesh for the density and further k-points of its own for the field's response): 5.0 min on 16 vCPUs (AMD EPYC).", "pydefect, finite-size charge corrections, 11 runs: 2 to 3 s each on 4 vCPUs (AMD EPYC), summing to 29 s.", "Its runs, timed or not, include those on the perfect crystal, and the semilocal search for the defect's structures."]}}